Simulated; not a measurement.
{"formula": "Tl2CuF4", "space_group": "I4/mmm", "property": "magnetic ordering temperature, exchange couplings and magnons", "method": {"name": "r²SCAN+U (U = 3 eV on Cu) fit to collinear orders' energies, with a classical Monte Carlo", "program": "The DFT code and UppASD 6.0.2", "known_error": "Our tests had too few crystals with such spins to give its error."}, "notes": ["The couplings are from the energies of collinear orders, with the relaxed crystal held. 14 runs were made, in cells of up to 28 atoms. The k-meshes have 24 to 36 points.", "The Curie–Weiss temperature is much rougher than an ordering temperature, and can have the wrong sign where couplings compete.", "With the same couplings, quantum spins S would have mean-field and Curie–Weiss temperatures (S + 1)/S times as large as these classical ones.", "With a U the couplings and magnons may still be too strong. Classical spins order too low, which can hide that in the temperature.", "The values leave out spin–orbit coupling.", "The remaining notes are on the crystal's structure and ground state.", "In our tests on five chlorides and bromides, the gap in r²SCAN with a U was up to 1.5 eV too narrow. We have tested no fluoride, whose gap may be several eV too narrow.", "r²SCAN+U can choose the wrong magnetic order, or give one to a crystal that really has none.", "Where Cu is beyond divalent, the gap and the moments can be false: r²SCAN with a U gave both to LaCuO₃, whose films are paramagnetic metals (Wang et al., arXiv:2504.07369, 2025)."], "caution": "Some of these results are doubtful; see the notes after them.", "structure": {"cell": {"a": 4.182, "c": 13.538}, "sites": [["Tl", "4e", 0, 0, 0.3567], ["Cu", "2a", 0, 0, 0], ["F", "4c", 0, 0.5, 0], ["F", "4e", 0, 0, 0.1394]], "relaxed_in": "r²SCAN+U (U = 3 eV on Cu)", "starting_structure": "a calculated one from the Materials Project"}, "values": {"neel_temperature_K": null}, "ground_state": {"method": "r²SCAN+U", "program": "dft", "energy_above_hull_meV_per_atom": 7, "magnetic_order": "antiferromagnetic"}, "notes_on_the_results": {"notes": ["Without a U, this fit gave KCuF₃ five times its measured temperature, so with spins on Cu none of the figures below is given as a value.", "They are fitted to E = −Σ J e·e over pairs of unit vectors, so a positive J favours parallel spins. There are 4 couplings, out to 8.4 Å, which take in those of longer bonds. Of the couplings, 1 is too small to tell from none, and taken as none. The fit misses the energies by 0.01 meV per spin, where those energies span 6.7 meV per spin. The spins are Cu 1.0 μB, by the orders' net moments.", "The chief couplings in meV, each with the first atom's number of such neighbours and how their spins lie: Cu–Cu −1.67 (4 at 4.18 Å, opposed), −0.29 (4 at 5.91 Å, parallel), −0.01 (4 at 8.36 Å, parallel).", "All of one atom's couplings add up to: Cu +5.44 meV. In such a sum each counts as positive where it favours this order. In the model, parallel spins lie 6.7 meV per spin above this order, with the structure held.", "In the model this order is stable against every small turn, so no spiral, canting or other order lies lower.", "In a classical Monte Carlo (UppASD) it orders at 7.3 K, against 21 K in mean field. In one direction its order has next to no stiffness, since its layers or chains are hardly coupled or since couplings cancel, and a lone layer or chain of such spins never quite orders. So the Monte Carlo's figure is only an estimate: the temperature at which the order spreads across the finite sample that was simulated, or across one of its layers. Whether and where the real crystal orders would depend on its anisotropy and on quantum fluctuations, which are left out. The Curie–Weiss temperature is −30 K for these classical spins.", "Magnons, by UppASD's linear spin-wave theory without anisotropy: their band is 11 meV wide, and long waves travel at 4.7 km/s in the fastest direction. The long waves' speed in the slowest direction couldn't be settled.", "The remaining notes are on the crystal's structure and ground state.", "The crystal lies 7 meV per atom above another structure of this formula, one from our own calculations in space group Cmce."]}, "run_times": {"this_property": ["r²SCAN+U single point, 10 runs (spin-polarised): from 7 s (14 atoms, 36 k-points) to 30 s (28 atoms, 24 k-points) on 4 vCPUs, summing to 2.8 min.", "r²SCAN+U single point, 4 runs (28 atoms, 24 k-points, spin-polarised): 7 to 20 s each on 16 vCPUs, summing to 47 s.", "UppASD, classical Heisenberg Monte Carlo temperature scan with the model's ground state and spin waves (2 spins and 12 couplings per cell, supercells of some thousands of spins): 62 s on 16 vCPUs (AMD EPYC).", "Together these used 40 vCPU-minutes."]}}